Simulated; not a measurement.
{"formula": "Ba3Pt2Zn3", "space_group": "Cmcm", "property": "optical response and colour of a metal", "method": {"name": "r²SCAN", "program": "dft", "known_error": "In our tests on 21 metals, its reflectance near 633 nm missed the measured one by 4 percentage points in the median, but by 19 to 28 in copper, TiN and AuAl₂, and in an earlier test by 38 in VN."}, "notes": ["The spectrum is that of independent particles, without local fields or spin–orbit coupling. The free electrons' damping isn't calculated, but taken as 0.1 eV. The transitions between bands are smeared by 0.1 eV, and their lifetimes, which would smooth peaks and dips, are left out.", "A reflectance is a flat surface's at normal incidence, and the colour is that of its mirror reflection in daylight. They and ε are means over polarisations. The film is free-standing and has that mean ε, and the sunlight is AM1.5G. The sphere is far smaller than the wavelength, and a value for a range is a mean over photon energy. The dip is the lowest clear local minimum from 390 to 750 nm, and its place is only rough.", "The lowest plasmon is taken as the first energy at which ε₁ rises through zero with an ε₂ under 2, or under 5 if that zero is sharp. The strongest peak of energy loss can lie far higher. Over 8 eV ε₁ often grazes zero, so the plasmon can be many eV wide, and another zero could have counted. Its energy hasn't been tested against measurement."], "values": {"unscreened_plasma_energy_of_free_electrons_eV": 2.69, "least_unscreened_plasma_energy_over_polarisations_eV": 2.41, "polarisation_of_plasmon_and_onset": "along c", "lowest_plasmon_eV": 8.62, "interband_onset_eV": null, "reflectance_percent": {"450 nm": 38, "550 nm": 52, "633 nm": 60, "650 nm": 59}, "permittivity_at_633_nm": {"ε1": -7.1, "ε2": 14}, "dip_in_reflectance": {"wavelength_nm": 450, "reflectance_percent": 38}, "interband_ε2": {"0.5 eV": 56, "0.75 eV": 41, "1 eV": 32, "1.25 eV": 23, "1.5 eV": 19, "2 eV": 12, "3 eV": 7.6, "5 eV": 3.4}, "plasmonic_quality_−ε1/ε2_at_633_nm": 0.52, "colour_CIELAB": {"L*": 78, "a*": 1, "b*": 14, "C*": 14}, "sunlight_absorbed_by_an_opaque_piece_percent": 44, "daylight_through_a_10_nm_film_percent": 40, "width_of_hyperbolic_range_eV": 0.0, "absorption_of_a_small_sphere_in_water_um2_per_um3": {"400 to 700 nm": 27, "700 to 1350 nm": 6.9}, "mean_interband_ε2_from_800_to_2500_nm": 32}, "structure": {"cell": {"a": 4.391, "b": 12.096, "c": 17.033}, "sites": [["Ba", "4c", 0, 0.0592, 0.25], ["Ba", "8f", 0, 0.3528, 0.0884], ["Pt", "8f", 0, 0.3501, 0.6191], ["Zn", "4c", 0, 0.7598, 0.25], ["Zn", "8f", 0, 0.0767, 0.0572]], "relaxed_in": "r²SCAN", "starting_structure": "a calculated one from the Alexandria database"}, "ground_state": {"method": "r²SCAN", "program": "dft", "energy_above_hull_meV_per_atom": 20, "magnetic_order": "none"}, "notes_on_the_results": {"notes": ["The free electrons' plasma energy is 2.69 eV (2.4 along a, 2.5 along b and 3.1 along c). The plasmon is given for light polarised along c, where the crystal conducts best. That polarisation's ε₁ first rises through zero at 3.48 eV, but with an ε₂ of 6.6 that is too damped to count as a plasmon. The lowest zero that is sharp, or has little loss, is the plasmon at 8.62 eV.", "For light polarised along c, the ε₂ of the transitions between bands is already over 1 at 0.3 eV, the lowest energy that is looked at, so no onset is given. A clear window, in which it stays under 1 just above the plasmon, is looked for only where the plasmon lies under 5 eV.", "At 633 nm, by axis, ε is −10 + 14i along a, −4.4 + 12i along b and −7.0 + 14i along c. Depending on the polarisation, it reflects 65% along a, 54% along b and 60% along c, a contrast of 11 points.", "The absorption of a small sphere of it in water has no strong, clear peak between 0.5 and 5 eV, but rises to 114 μm² per μm³ by 5 eV. The sphere's plasmon needs ε₁ near −3.5 and a small ε₂.", "From 2.61 eV to 4.18 eV, ε₁ is negative for one polarisation and positive for another, and that is the widest of several such stretches. But to count as hyperbolic it has to be larger in size than ε₂ in both, and no such range is 0.05 eV wide. Within that stretch it comes nearest at 3.00 eV, where ε is −2.5 + 9.0i along a, 2.0 + 6.7i along b and −0.91 + 7.0i along c."]}, "run_times": {"this_property": ["r²SCAN single point with independent-particle optics (16 atoms, 180 k-points, 277 bands, k·p interpolation between the k-points): 1.8 min on 16 vCPUs (AMD EPYC)."]}}